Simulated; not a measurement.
{"formula": "La2MgAl", "space_group": "P4/mmm", "property": "orbital make-up of the electronic states", "method": {"name": "r²SCAN, with Löwdin's projections of the states", "program": "our DFT code", "known_error": "In our tests on 61 crystals, our DFT code and VASP agreed within 0.05 eV on a centre and 1 point on a share nine times in ten, but another choice of orbitals often changes a share by 10 to 60% of itself, and typically moves a centre by 0.1 eV, or by 0.3 for an early metal's d and 0.7 for a metal's p."}, "notes": ["Our DFT code projects the states on free atoms' orbitals, made orthogonal by Löwdin's method, and our own script averages over energy, so counts and shares are approximate.", "A shell's centre is the mean energy of the middle 80% of its filled states, over all its element's atoms, and its marks are the means around their 10% and 90% points. Its count includes its share of the bonds, so a formally empty shell has one too.", "Energies are from the Fermi level, and states are counted down to −12 eV, or −17 for La 5d and Al 3p. A shell may have gaps between its marks, so its centre is a mean and needn't be a level. Weight in a distant band can pull a mark far out, and the centre too.", "Densities of states are of both spins, and are converged to about 5%, except beside narrow peaks and in dips. Those at the Fermi level are averaged over about 0.1 eV, so beside a steep edge they take in its tail.", "The rest of the states lies in shells that aren't named, such as most elements' outer s, or in no orbital, as between the atoms. Most metals' empty p shells aren't projected on, so their neighbours' counts and shares take in part of that weight.", "The d shell of La is wide enough to take in part of the neighbours' states, so its weight in the filled states and at the Fermi level can be too high.", "The f shell of La is empty in the free atom, so its count is mixed in from other states, and its weight in the filled states and at the Fermi level depends much on the projection."], "caution": "The crystal's structure or ground state is in some doubt; see the notes after the results.", "structure": {"cell": {"a": 3.847, "c": 8.009}, "sites": [["La", "2g", 0, 0, 0.2682], ["Mg", "1c", 0.5, 0.5, 0], ["Al", "1d", 0.5, 0.5, 0.5]], "relaxed_in": "r²SCAN", "starting_structure": "a calculated one from the Alexandria database"}, "values": {"filled_shells": {"La 5d": {"electrons_per_atom": 2.5, "centre_eV": -1.49, "lower_mark_eV": -3.9, "upper_mark_eV": -0.3}, "La 4f": {"electrons_per_atom": 0.1, "centre_eV": -0.86, "lower_mark_eV": -2.5, "upper_mark_eV": -0.1}, "Al 3p": {"electrons_per_atom": 2.0, "centre_eV": -1.51, "lower_mark_eV": -3.1, "upper_mark_eV": -0.4}}, "states_at_the_fermi_level_per_eV_per_atom": 0.89, "mean_states_per_eV_per_atom_in_ranges_from_the_fermi_level": {"−1.5 to 0 eV": 0.8, "−0.3 to 0 eV": 0.64, "0 to 0.3 eV": 0.87, "0 to 1.5 eV": 1.13}, "shares_at_the_fermi_level_percent": {"La 5d": 68, "Al 3p": 10, "La 4f": 7, "the rest": 15}, "states_at_the_fermi_level_per_eV_per_atom_of_its_element": {"La 5d": 1.21, "La 4f": 0.12, "Al 3p": 0.36}}, "ground_state": {"method": "r²SCAN", "program": "our DFT code", "energy_above_hull_meV_per_atom": 38, "magnetic_order": "none"}, "notes_on_the_results": {"notes": ["Within 1.5 eV of the Fermi level the density of states, per eV and atom and averaged over about 0.1 eV, is highest (2.07) at +0.90 eV. It stays above half of that from +0.58 to +1.23 eV. Within 1.5 eV of the Fermi level it is lowest (0.31) at +0.35 eV.", "The remaining notes are on the crystal's structure and ground state.", "Another structure of this formula, one from the Materials Project in space group Fm-3m, lies 14 meV per atom below the crystal."]}, "run_times": {"this_property": ["Our DFT code, r²SCAN single point with density of states (4 atoms, 405 k-points, 2,312-point k-mesh for the density of states): 20 s on 4 vCPUs (AMD EPYC)."]}}